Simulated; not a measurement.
{"formula": "AgSeO3", "space_group": "P2_1/m", "property": "one free layer's structure and bands, and the energy to peel it off the crystal", "method": {"name": "r²SCAN+rVV10", "program": "dft", "known_error": "Layers with moments or a Hubbard U are all but untested against measurement, and in our tests of r²SCAN+rVV10 on others its exfoliation energies lay within the wide scatter of measurements for three crystals and 35% under the one measurement for a fourth, and of gapless layers only graphene has been compared, whose work function it put 0.3 eV too low."}, "notes": ["The layer's values leave out spin–orbit coupling.", "The free layer keeps the order of spins that it has within the crystal, and no other was tried.", "Without a Hubbard U, r²SCAN can turn an insulating oxide or halide with moments into a metal, so the real layer may have a gap.", "The shortest contact between the crystal's layers is O–O.", "The layer was relaxed with about 14 Å of vacuum between its images, keeping its symmetry, and wasn't tested for distortions or unstable vibrations. Its cell is converged to about 0.3% by its stress, with any steps made between relaxations in fixed cells.", "The space group and the ground state are the bulk crystal's, as are the sizes of the errors in the later notes, though their warnings about the method hold for the layer too.", "The remaining notes are on the crystal's structure and ground state.", "Without a U, r²SCAN+rVV10 can turn an insulating oxide or halide with moments into a metal.", "r²SCAN+rVV10 can give a metal moments that are too large, or that the real one lacks, and can choose the wrong order."], "caution": "The crystal's structure or ground state is in some doubt; see the notes after the results.", "values": {"exfoliation_energy_meV_per_Å2": 32.9, "exfoliation_energy_meV_per_atom": 65, "layer_band_gap_eV": 0.0, "layer_states_at_fermi_level_per_eV_per_atom": 0.4, "layer_work_function_eV": 6.05, "layer_magnetic_order": "ferromagnetic", "layer_net_moment_μB_per_formula_unit": 0.45, "layer_thickness_between_outermost_nuclei_Å": 6.04, "layer_strain_when_freed_percent": {"least": -0.5, "greatest": 0.6}, "layer_spacing_in_the_crystal_Å": 7.07, "shortest_contact_between_layers_Å": 3.15}, "structure": {"free_layer": {"layer_group_in_its_standard_setting": "p2_1/m11", "cell": {"a": 3.719, "b": 5.35, "gamma": 90.0}, "columns": ["element", "x", "y", "height_Å", "moment_within_its_sphere_μB"], "atoms": [["Ag", 0.7553, 0.25, -1.064, 0.21], ["Ag", 0.2447, 0.75, 1.064, 0.21], ["Se", 0.2458, 0.75, -2.34, 0.01], ["Se", 0.7542, 0.25, 2.34, 0.01], ["O", 0.8317, 0.75, -3.022, 0.03], ["O", 0.2517, 0.5029, -1.262, 0.08], ["O", 0.2517, 0.9971, -1.262, 0.08], ["O", 0.7483, 0.0029, 1.262, 0.08], ["O", 0.7483, 0.4971, 1.262, 0.08], ["O", 0.1683, 0.25, 3.022, 0.03]], "relaxed_in": "r²SCAN+rVV10"}, "bulk_crystal": {"cell": {"a": 3.738, "b": 5.32, "c": 7.098, "beta": 95.05}, "sites": [["Ag", "2e", 0.2283, 0.25, 0.3438], ["Se", "2e", 0.3021, 0.25, 0.8269], ["O", "2e", 0.7315, 0.25, 0.9251], ["O", "4f", 0.2776, 0.003, 0.6736]], "relaxed_in": "r²SCAN+rVV10", "starting_structure": "a calculated one from the Alexandria database"}}, "ground_state": {"method": "r²SCAN+rVV10", "program": "dft", "energy_above_hull_meV_per_atom": 125, "magnetic_order": "ferromagnetic", "kind_of_order_is_decided_in_this_method": false}, "notes_on_the_results": {"notes": ["The remaining notes are on the crystal's structure and ground state.", "Another structure of this formula, one built by analogy in space group Pnma, lies 105 meV per atom below the crystal.", "The magnetic order is undecided, since the lowest states are too close to rank with confidence."]}, "run_times": {"this_property": ["r²SCAN+rVV10 single point, 5 runs (10 atoms, spin-polarised): from 20 s (165 k-points, cell with vacuum) to 61 s (1,650 k-points) on 16 vCPUs (Intel Xeon), summing to 3.2 min.", "r²SCAN+rVV10 relaxation in a fixed cell, 4 runs (10 atoms, 165 k-points, spin-polarised, cell with vacuum): from 22 s to 42 s (both of those: 6 steps) on 16 vCPUs (Intel Xeon), summing to 2.2 min.", "r²SCAN+rVV10 single point with band energies (10 atoms, 165 k-points, bands at 166 k-points, spin-polarised, cell with vacuum): 55 s on 16 vCPUs (Intel Xeon).", "Together these used 1.7 vCPU-hours."]}}